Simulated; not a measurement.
{"formula": "KZr(HPO4)(PO4)", "space_group": "P2/c", "property": "effective masses", "method": {"name": "r²SCAN without spin–orbit coupling or phonons, as the bare bands' conductivity masses, averaged over each edge's carriers at 300 K", "program": "The DFT code and BoltzTraP2 26.3.1", "known_error": "We have no test on bands as narrow as its holes', whose masses depend strongly on the functional, and whose real carriers often hop as small polarons, while in our tests the electrons' masses of 12 semiconductors were 8% off HSE06's."}, "notes": ["A carrier's mass is the harmonic mean over directions.", "The distance to the next band is the least at one k-point, among the states within 0.1 eV of the edge.", "Coordinates of k are in the reciprocal axes of the conventional cell.", "The remaining notes are on the crystal's structure and ground state.", "The gap in r²SCAN is typically 20 to 30% too narrow, by our tests."], "structure": {"cell": {"a": 9.278, "b": 5.382, "c": 16.589, "beta": 114.28}, "sites": [["K", "2e", 0, 0.0244, 0.25], ["K", "2f", 0.5, 0.9381, 0.25], ["Zr", "4g", 0.2527, 0.2256, 0.4982], ["H", "4g", 0.2528, 0.4634, 0.2425], ["P", "4g", 0.1627, 0.2733, 0.111], ["P", "4g", 0.3347, 0.2747, 0.8847], ["O", "4g", 0.0126, 0.2408, 0.4098], ["O", "4g", 0.1942, 0.4925, 0.5698], ["O", "4g", 0.2263, 0.0418, 0.0839], ["O", "4g", 0.254, 0.296, 0.7846], ["O", "4g", 0.2548, 0.2913, 0.2142], ["O", "4g", 0.2639, 0.0554, 0.9161], ["O", "4g", 0.3126, 0.4857, 0.4285], ["O", "4g", 0.4874, 0.2223, 0.5865]], "relaxed_in": "r²SCAN", "starting_structure": "a calculated one from the Materials Project"}, "values": {"electron_mass_mₑ": 2.2, "electron_masses_by_direction_mₑ": {"along a": 1.2, "along b": 2.1, "normal to the ab plane": 40}, "electron_density_of_states_mass_mₑ": 3.0, "effective_density_of_conduction_states_at_300_K_per_cm3": 1.3e+20, "conduction_bottom_at": "Γ", "distance_to_the_next_conduction_band_eV": 0.0, "hole_mass_mₑ": 8.9, "hole_masses_by_direction_mₑ": {"along b": 4.2, "at 16° from [10−1]": 14, "at 18° from [101]": 35}, "hole_density_of_states_mass_mₑ": 12, "effective_density_of_valence_states_at_300_K_per_cm3": 1e+21, "valence_top_at": "zone-boundary point k = (0.5, 0, 0)", "distance_to_the_next_valence_band_eV": 0.0}, "ground_state": {"method": "r²SCAN", "program": "dft", "energy_above_hull_meV_per_atom": 5, "magnetic_order": "none"}, "notes_on_the_results": {"notes": ["The valence band comes within 0.02 eV of its top at Γ too."]}, "run_times": {"this_property": ["r²SCAN single point with band energies, 5 runs (52 atoms, 12 k-points): from 21 s (bands at 28 k-points) to 1.9 min (bands at 320 k-points) on 16 vCPUs (AMD EPYC), summing to 6.0 min.", "BoltzTraP2, band interpolation and Boltzmann transport (52 atoms, 22 bands, 320 irreducible k-points): 6 s on 4 vCPUs (AMD EPYC).", "Together these used 96 vCPU-minutes."]}}